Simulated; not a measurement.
{"formula": "MnPdAu2", "space_group": "I-4m2", "property": "Mössbauer parameters", "of": {"nucleus": "197Au"}, "method": {"name": "r²SCAN", "program": "dft", "known_error": "Those of linear gold(I) were 11 to 38% too small, and those of square-planar gold(III) up to 1.9 mm/s off, most of all where the measured one is near zero. These runs use the DFT code's usual PAW data, as the ground state did."}, "notes": ["The hyperfine field rests on the calculated magnetic order, leaves out its orbital and dipolar parts, which can be as large, and isn't given as a value. It has hardly been tested at this nucleus, and may be several times off.", "Spin–orbit coupling is left out, which can move the gradients at and beside Au. In our tests it moved some heavy elements' by next to nothing, and Bi's in Bi₂Se₃ by over half.", "The gradients are those of the magnetic state, whose order, uneven filling of the orbitals or slight distortion can give a site a gradient or an asymmetry that the structure's symmetry forbids.", "The remaining notes are on the crystal's structure and ground state.", "r²SCAN can give a metal moments that are too large, or that the real one lacks, and can choose the wrong order."], "caution": "The crystal's structure or ground state is in some doubt; see the notes after the results.", "values": {"sites": {"Au1": {"isomer_shift_mm_per_s": null, "quadrupole_splitting_mm_per_s": -1.48, "Vzz_1e21_V_per_m2": -13.9, "asymmetry": 0, "Vzz_axis": "along c", "contact_hyperfine_field_T": null}, "Au2": {"isomer_shift_mm_per_s": null, "quadrupole_splitting_mm_per_s": 0.88, "Vzz_1e21_V_per_m2": 8.29, "asymmetry": 0, "Vzz_axis": "along c", "contact_hyperfine_field_T": null}}}, "structure": {"cell": {"a": 4.01, "c": 8.043}, "sites": [["Mn", "2a", 0, 0, 0], ["Pd", "2c", 0, 0.5, 0.25], ["Au", "2b", 0, 0, 0.5], ["Au", "2d", 0, 0.5, 0.75]], "relaxed_in": "r²SCAN", "starting_structure": "a calculated one from the Open Quantum Materials Database"}, "ground_state": {"method": "r²SCAN", "program": "dft", "energy_above_hull_meV_per_atom": 0, "magnetic_order": "ferromagnetic", "kind_of_order_is_decided_in_this_method": false}, "notes_on_the_results": {"notes": ["The parameters are for atoms at rest. Velocities are for the γ ray of 77.3 keV. The splitting has the sign of eQVzz, for the ground level's tabulated quadrupole moment Q of +547 mb (Stone, IAEA, INDC(NDS)-0833, 2021). A site's number counts its element's sites in the structure's order.", "At Au1 the isomer shift comes out as +1.82 mm/s.", "At Au1 the calculation gives a contact hyperfine field of −118.0 T, counted as positive along the crystal's net spin moment.", "At Au2 the isomer shift comes out as +1.51 mm/s.", "At Au2 the calculation gives a contact hyperfine field of −117.5 T, counted as positive along the crystal's net spin moment.", "By Löwdin's projections in the DFT code, Au1's d orbitals hold 9.74 electrons, and dxy + dx²−y² − (dxz + dyz)/2 − dz² is −0.01, with z along the axis of Vzz; Au2's d orbitals hold 9.72 electrons, and dxy + dx²−y² − (dxz + dyz)/2 − dz² is +0.01, with z along the axis of Vzz. These counts move charge from anions to cations, so they compare only between sites with like neighbours, and to about 0.03 electron. A positive imbalance makes Vzz more positive, but uneven p orbitals, which aren't counted, often outweigh it.", "The isomer shift is against a source in Pt, from the density at the nucleus by a straight line that is fitted to the measured shifts of 12 sites. It misses those by nearly a fifth of their range, so the shift isn't given as a value.", "The remaining notes are on the crystal's structure and ground state.", "The magnetic order is undecided, since the lowest states are too close to rank with confidence."]}, "run_times": {"this_property": ["r²SCAN single point with electric field gradients (4 atoms, 16,000 k-points, spin-polarised): 1.7 min on 16 vCPUs (Intel Xeon).", "r²SCAN single point with electric field gradients on a coarser k-mesh as a check (4 atoms, 6,400 k-points, spin-polarised): 5.2 min on 4 vCPUs (Intel Xeon).", "r²SCAN single point (4 atoms, 3,456 k-points, spin-polarised): 2.1 min on 4 vCPUs (AMD EPYC).", "Together these used 57 vCPU-minutes."]}}